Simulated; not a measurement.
{"formula": "NiPt(CN)6", "space_group": "Fm-3m", "property": "dielectric response", "method": {"name": "r²SCAN finite displacements for the vibrations and the Born charges, by forces and Berry phases, and HSE06 perturbation theory for the electronic permittivity, at 0 K, in its magnetic order and averaged over that order's domains", "program": "dft", "known_error": "In our tests of this method on magnetic insulators in which HSE06 gave a value, most of them with a U, the electronic permittivity was typically 5% from the measured one (12 crystals, whose mean errors reached 10%), and the static one typically 7% (15, many measured at room temperature, whose mean errors reached 21%)."}, "notes": ["Perturbation theory here doesn't take r²SCAN with spin, so the electronic permittivity is HSE06's, on the same structure.", "The indices and the reflectance, at normal incidence, hold well below the gap and above the vibrations, and the polarisability is by Clausius and Mossotti's relation.", "Tensors have x along a and y in the plane of a and b, and a Born tensor is that of the atom at its site's listed position, with a row for each direction of the field.", "The listed frequencies are harmonic, at Γ and transverse, with each degenerate set given once. Stability away from Γ wasn't calculated.", "The values leave out spin–orbit coupling.", "The remaining notes are on the crystal's structure and ground state.", "r²SCAN can choose the wrong magnetic order, or give one to a crystal that really has none."], "caution": "The crystal's structure or ground state is in some doubt; see the notes after the results.", "values": {"static_permittivity": 2.66, "electronic_permittivity": 2.41, "ionic_permittivity": 0.25, "refractive_index": 1.55, "principal_refractive_indices": [1.552, 1.552, 1.552], "birefringence": 0.0, "reflectance_below_the_gap": 0.047, "electronic_polarisability_Å3_per_formula_unit": 21.5, "static_permittivity_tensor": [[2.66, 0, 0], [0, 2.66, 0], [0, 0, 2.66]], "electronic_permittivity_tensor": [[2.41, 0, 0], [0, 2.41, 0], [0, 0, 2.41]], "born_charges_e": [{"site": "Ni", "mean": 1.9}, {"site": "Pt", "mean": 0.18}, {"site": "C", "mean": 0.23, "tensor": [[0.05, 0, 0], [0, 0.31, 0], [0, 0, 0.31]]}, {"site": "N", "mean": -0.57, "tensor": [[-1.0, 0, 0], [0, -0.36, 0], [0, 0, -0.36]]}], "infrared_active_frequencies_cm-1": [193, 277, 463, 508, 2294], "permittivity_that_each_adds": [0.03, 0.1, 0.12, 0.01, 0.0], "other_optical_frequencies_cm-1": [63, 213, 253, 328, 452, 463, 509, 559, 2300, 2328], "highest_polar_longitudinal_frequency_cm-1": 2295}, "structure": {"cell": {"a": 10.404}, "sites": [["Ni", "4a", 0, 0, 0], ["Pt", "4b", 0.5, 0.5, 0.5], ["C", "24e", 0.3068, 0, 0], ["N", "24e", 0.1963, 0, 0]], "relaxed_in": "r²SCAN", "starting_structure": "a calculated one from the Materials Cloud three-dimensional crystals database, as copied in the data set Massive Atomic Diversity"}, "ground_state": {"method": "r²SCAN", "program": "dft", "energy_above_hull_meV_per_atom": 349, "magnetic_order": "antiferromagnetic"}, "notes_on_the_results": {"notes": ["Of the 0.25 that the ions add to the mean permittivity, 0.12 comes from the vibration at 463 cm⁻¹ (kinetic energy 53% C and 41% N), 0.10 from that at 277 cm⁻¹ (54% N and 35% Ni) and 0.03 from that at 193 cm⁻¹ (47% Ni, 33% Pt and 20% N). The polar vibrations' mean frequency, weighted by what each adds and taken over inverse squares, is 313 cm⁻¹.", "The lowest optical vibration's kinetic energy is 67% N and 33% C, and the highest one's 57% C and 43% N.", "The structure's symmetry forbids piezoelectricity.", "For comparison, the crystal was relaxed again and calculated wholly in PBEsol, with a U of 6.2 eV on Ni. Its volume there is 1.1% larger. Its gap on the k-mesh is then 4.90 eV. That gives a mean electronic permittivity of 2.50 and a static one of 2.83, with the lowest vibration at 65 cm⁻¹. That relaxation, and any run in PBEsol with phonons or Berry phases, count in this record's times, but not in its values.", "The remaining notes are on the crystal's structure and ground state.", "The spins lie 7.4 Å or more apart and hardly couple, so they would be paramagnetic at all but the lowest temperatures.", "Without a U, the gap in r²SCAN of a compound with moments on an open d shell can be several times too narrow."]}, "run_times": {"this_property": ["r²SCAN finite-difference Γ-point phonons with their ground state (28 atoms, 25 k-points, spin-polarised): 5.8 min on 16 vCPUs (Intel Xeon).", "r²SCAN single point with Berry-phase polarisation (28 atoms, 3×3×3 k-mesh, spin-polarised): 29 s on 4 vCPUs (Intel Xeon).", "r²SCAN single point with Berry-phase polarisation, 10 runs (28 atoms, 3×3×3 k-mesh, spin-polarised): 10 to 40 s each on 16 vCPUs, summing to 3.3 min.", "HSE06 single point (28 atoms, 4 k-points, spin-polarised): 24 s on 16 vCPUs (Intel Xeon).", "HSE06 DFPT permittivity and Born charges with their ground state (28 atoms, 4 k-points, further k-points of its own for the field's response, spin-polarised): 3.0 min on 32 vCPUs (Intel Xeon).", "PBEsol+U single point (28 atoms, 25 k-points, spin-polarised): 14 s on 4 vCPUs (AMD EPYC).", "PBEsol+U single point (28 atoms, 64 k-points, spin-polarised): 8 s on 16 vCPUs (AMD EPYC).", "PBEsol+U relaxation (28 atoms, 25 k-points, spin-polarised, 5 steps): 9 s on 16 vCPUs (AMD EPYC).", "PBEsol+U single point with band energies, 3 runs (28 atoms, 64 k-points, spin-polarised): from 10 s (bands at 7 k-points) to 20 s (bands at 35 k-points) on 16 vCPUs (AMD EPYC), summing to 49 s.", "PBEsol+U DFPT Γ-point phonons, permittivity and Born charges with their ground state (28 atoms, 25 k-points, further k-points of its own for the field's response, spin-polarised): 72 s on 16 vCPUs (AMD EPYC).", "Together these used 4.8 vCPU-hours."]}}